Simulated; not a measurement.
{"step": "cyclo[CH(CH2CH3)CH2CH2CH2CH2]* → cyclo[C(CH2CH3)CH2CH2CH2CH2]* + H*", "face": "Ir(111)", "about": "Part of a network of reactions for the thermal atomic layer deposition of Ir on itself. The slab was cut from the crystal at rev-vdW-DF2's lattice (a = 3.859 Å), and is 11.1 Å thick, with its lowest 67% of atoms held. In rev-vdW-DF2's tests of this slab with Cl, CO and an adatom, a finer k-mesh than the energies' moved an energy of adsorption by up to 0.02 eV (1.0%), a wider cell (where the site was the same) by 0.05 eV (2.3%), and more held layers by 0.06 eV (2.9%), where the percentages are of those energies' mean size.", "method": "Plane-wave PAW DFT in our DFT code. rev-vdW-DF2 made the structures and vibrations, from starts that learned potentials proposed, and r²SCAN+rVV10, optB88-vdW and RPBE are single points on those structures. optB88-vdW is close kin to rev-vdW-DF2, so their agreement shows little, and RPBE has no dispersion, so it binds large fragments too weakly. A star marks what is adsorbed. Each fragment is alone in its cell on a clean face, where a film that grows is crowded and rough. Energies are electronic, with no zero-point energy unless they say so. The slab is Ir96, with its lowest 64 atoms held, in a cell of 1.03 nm² by 30 Å, with a dipole correction. Its k-mesh is 2×2 shifted for structures and 3×3 shifted for energies, which are extrapolated from a Gaussian smearing of 0.2 eV. Each energy had a search for lower electronic states. rev-vdW-DF2's also tested for a magnet, and the other methods have spin only where it found one. Wavenumbers are with the slab held still, so by the reduced mass the stretch of a bond to one of its atoms is too low, by up to about half where that atom is much the lighter. Reactants and products are each at their lowest found, and apart, from runs that aren't among those timed here. Free molecules and solids were relaxed in rev-vdW-DF2 too, in cells and meshes of their own, and each method has one cutoff for them and the slab. Atoms count as bonded within 1.22 times the sum of their covalent radii plus 0.1 Å, and hollows of different stacking aren't told apart.", "search": "The learned potential PET-MAD began 18 scans and 40 guesses with the bonds half made, and refined the lowest, which it also tried at 24 other places. Another learned potential climbed from 32 copies of the lowest tops. DFT tried 4 of the lowest paths, and a lower one may exist. Moves between sites and conformers are taken to be faster than the step. One calculator jumped between all these structures, which is the likely cause of any warning on its trajectory's energy.", "known_errors": ["Against 15 barriers of small molecules on Ru, Rh, Ir and NiAl, derived from measurements (three are those of functionals that match molecular beams, one of them RPBE), the mean absolute error was 0.41 eV (46% of the mean size) in rev-vdW-DF2, 0.50 (55%) in r²SCAN+rVV10, 0.35 (39%) in optB88-vdW and 0.16 (18%) in RPBE. On average rev-vdW-DF2 put the 7 from the gas 0.56 eV (77%) too low, the 5 splittings on the surface 0.29 eV (31%) too low and the 3 recombinations 0.28 eV (22%) too high. In rev-vdW-DF2, 29 differences between them of over 0.2 eV (0.87 on average) were 58% off, and 86% had the right sign. So rev-vdW-DF2 missed our pass mark (0.2 eV and 25%, with differences under 50% off and 85% right in sign). RPBE met it. Trends between faces are barely tested. No measured case had a halogen, a precursor or a large ligand, or was on Mo or a silicide.", "A random 162 steps were searched again on PET-MAD alone, about three times as hard and from another seed. In rev-vdW-DF2 its top was over 0.1 eV lower (about 14% of a typical barrier) in 24, and that much higher in 11. Only 10 of the lower ones were converged saddles that lead to the products, and those were at most 0.5 eV lower.", "As a test of the program alone, VASP made r²SCAN+rVV10 single points on the same structures for 1099 steps of smaller fragments without spin. Its barriers differed from our DFT code's by a mean 0.004 eV (0.6% of their mean size), and by at most 0.03."], "outcome": "The top is a saddle that was converged on DFT's forces, with a negative curvature along its mode. DFT relaxations from its two sides gave the structures before and after it. Those could stop at 0.05 eV/Å, so either may be a shelf and no true minimum.", "top_above_the_reactants_eV": {"rev-vdW-DF2": 0.71, "r²SCAN+rVV10": 0.76, "optB88-vdW": 0.76, "RPBE": 0.73, "range": "0.05 eV, 7% of their mean size (0.05 eV without RPBE)"}, "top_above_the_free_molecule_eV": {"rev-vdW-DF2": -0.16, "r²SCAN+rVV10": -0.35, "optB88-vdW": -0.21, "RPBE": 1.24, "range": "1.59 eV, 324% of their mean size (0.19 eV without RPBE)", "signs": "differ, but only by RPBE's"}, "reaction_energy_eV": {"rev-vdW-DF2": 0.13, "r²SCAN+rVV10": 0.01, "optB88-vdW": 0.21, "RPBE": 0.45, "range": "0.44 eV, 220% of their mean size (0.20 eV without RPBE)", "signs": "too near zero to tell"}, "rates": {"about": "By transition-state theory, at kT/h over the highest in free energy of the top and the two sides, with no tunnelling, diffusion or count of equivalent paths. Where two fragments meet, a constant is per site, and is to be multiplied by both coverages. The adsorbate's atoms vibrate harmonically on a rigid slab, with imaginary modes and those under 50 cm⁻¹ raised to that, which understates the entropy of what is loosely bound.", "°C": [200, 300, 400], "forward": {"rev-vdW-DF2_zero_point_change_to_the_top_eV": -0.18, "rev-vdW-DF2_prefactor_over_the_top_at_300_°C_per_s": "2.5e+12", "log10_rate_constant_per_s": {"rev-vdW-DF2": [6.6, 7.7, 8.5], "r²SCAN+rVV10": [6.1, 7.3, 8.1], "optB88-vdW": [6.1, 7.2, 8.1], "RPBE": [6.4, 7.5, 8.3], "range": [0.5, 0.5, 0.4], "range_without_RPBE": [0.5, 0.5, 0.4]}}, "backward": {"rev-vdW-DF2_zero_point_change_to_the_top_eV": -0.08, "rev-vdW-DF2_prefactor_over_the_top_at_300_°C_per_s": "1.2e+13", "log10_rate_constant_per_s": {"rev-vdW-DF2": [7.6, 8.6, 9.3], "r²SCAN+rVV10": [5.9, 7.2, 8.1], "optB88-vdW": [8.0, 8.9, 9.6], "RPBE": [10.8, 11.2, 11.5], "range": [4.9, 4.0, 3.4], "range_without_RPBE": [2.1, 1.7, 1.5]}}, "from_the_gas": {"about": "Of an ideal gas that is trapped at every collision, and then either leaves or takes this step, on 15 sites a nm².", "collisions_per_site_and_s_at_10_Pa": [8100.0, 7400.0, 6800.0], "log10_chance_per_collision": {"rev-vdW-DF2": [-1.0, -1.6, -2.0], "r²SCAN+rVV10": [0.0, -0.3, -0.7], "optB88-vdW": [-0.6, -1.2, -1.6], "RPBE": [-15.9, -13.9, -12.4], "range": [15.9, 13.6, 11.7], "range_without_RPBE": [1.0, 1.3, 1.3]}}}, "in_rev-vdW-DF2": {"apart": {"cyclo[CH(CH2CH3)CH2CH2CH2CH2]*": "no bond to the slab", "cyclo[C(CH2CH3)CH2CH2CH2CH2]*": "C to 1 Ir", "H*": "H to 1 Ir"}, "along_the_path": {"before": {"eV_against_the_top_on_the_structures_mesh": -0.69, "parting_C8–H9_Å": 1.15, "bonded": "no bond to the slab"}, "top": {"eV_against_the_top_on_the_structures_mesh": 0.0, "parting_C8–H9_Å": 1.93, "bonded": "H to 1 Ir (×2)"}, "after": {"eV_against_the_top_on_the_structures_mesh": -0.22, "parting_C8–H9_Å": 3.16, "bonded": "H to 1 Ir (×2)"}}, "at_the_top": {"bonds_to_the_slab_Å": {"H9–Ir(s)": [1.64], "H21–Ir(s)": [1.93]}, "own_bonds_Å": {"C1–C5": 1.52, "C5–C8": 1.48, "C8–C10": 1.5, "C10–C13": 1.54, "C13–C16": 1.54, "C8–C19": 1.44, "C16–C19": 1.53, "C19–H21": 1.22}, "bader_charge_e": 0.25, "bader_charges_e": {"C1": 0.02, "C5": 0.04, "C8": -0.02, "C10": 0.03, "C13": 0.03, "C16": 0.04, "C19": -0.03}, "work_function_eV": {"clean": 5.75, "with_it": 4.31}, "d_band_centre_of_the_bonded_atoms_when_clean_eV": -2.13, "largest_move_of_a_slab_atom_Å": 0.07, "wavenumbers_cm-1": "172i 45 59 83 101 117 134 164 209 236 246 301 413 541 554 581 597 688 704 813 840 856 894 907 930 954 980 1001 1026 1050 1086 1110 1123 1189 1193 1214 1225 1247 1266 1290 1313 1352 1364 1375 1391 1417 1431 1441 1443 1678 1812 2775 2822 2843 2864 2921 2932 2957 2965 2992 2997 3001 3014", "structure_Å": "C1 0.00 0.00 3.72; H2 0.26 -0.57 4.63; H3 -1.06 0.28 3.79; H4 0.11 -0.67 2.85; C5 0.87 1.24 3.56; H6 0.54 1.83 2.67; H7 0.72 1.93 4.41; C8 2.33 1.01 3.44; H9 2.14 0.21 1.69; C10 3.07 -0.19 3.94; H11 2.69 -1.15 3.56; H12 2.93 -0.23 5.04; C13 4.54 0.10 3.59; H14 5.26 -0.41 4.25; H15 4.75 -0.26 2.56; C16 4.64 1.63 3.63; H17 4.81 1.99 4.66; H18 5.45 2.03 3.00; C19 3.26 2.07 3.15; H20 2.92 3.09 3.38; H21 3.32 2.15 1.93; Ir(s) 2.04 0.01 0.07; Ir(s) 3.41 2.39 0.02"}}, "notes": ["Past the top further bonds part, to give cyclo[C(CH2CH3)CH2CH2CH2CH]* + 2 H*, so the path doesn't end at the equation's products, and any backward rate follows only from detailed balance.", "In RPBE the reactant lies above the free molecule at this structure, so that method's rates here mean little.", "No barrier was sought between the gas and its adsorbed state."], "run_times": ["a search for a fragment's poses with the learned potential PET-MAD (117 atoms): 575 s on 16 vCPUs (AMD EPYC).", "a search for a step's saddles with the learned potential PET-MAD (117 atoms): 924 s on 16 vCPUs (AMD EPYC).", "rev-vdW-DF2 search for a saddle and its ends in our DFT code, with the learned potential PET-MAD choosing the steps, 2 runs (117 atoms): 815 to 1,783 s each on 16 vCPUs (AMD EPYC, Intel Xeon).", "rev-vdW-DF2 relaxation of a slab in our DFT code (96 atoms): 58 s on 16 vCPUs (AMD EPYC).", "rev-vdW-DF2 single point on a slab in our DFT code, with a search for lower electronic states, 3 runs (96 to 117 atoms): 37 to 586 s each on 16 vCPUs (AMD EPYC).", "r²SCAN+rVV10 single point on a slab in our DFT code, with a search for lower electronic states, 2 runs (96 to 117 atoms): 252 to 276 s each on 16 vCPUs (AMD EPYC).", "optB88-vdW single point on a slab in our DFT code, with a search for lower electronic states, 2 runs (96 to 117 atoms): 70 to 119 s each on 16 vCPUs (AMD EPYC).", "RPBE single point on a slab in our DFT code, with a search for lower electronic states, 2 runs (96 to 117 atoms): 52 to 75 s each on 16 vCPUs (AMD EPYC).", "searches for saddles and their ends with a learned potential, and not DFT (117 atoms): 19 s on one shared H100.", "rev-vdW-DF2 force constants of an adsorbate by finite differences in our DFT code, 4 runs (117 atoms): 825 to 897 s each on 16 vCPUs (AMD EPYC)."]}